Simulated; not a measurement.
{"formula": "NaGdMo2O8", "space_group": "I-4", "property": "effective masses", "method": {"name": "r²SCAN without spin–orbit coupling or phonons, as the bare bands' conductivity masses, averaged over each edge's carriers at 300 K", "program": "The DFT code and BoltzTraP2 26.3.1", "known_error": "We have no test on magnets or on bands as narrow as its holes', whose masses depend strongly on the functional, and whose real carriers often hop as small polarons."}, "notes": ["A carrier's mass is the harmonic mean over directions.", "The distance to the next band is the least at one k-point, among the states within 0.1 eV of the edge.", "A density-of-states mass is that of one band with both spins which would hold as many carriers.", "Spin–orbit coupling on its heavy atoms can change the masses markedly.", "The moments are held in their order, which a real crystal may have lost at 300 K. Another order, even of nearly the same energy, can halve or double a heavy mass.", "Coordinates of k are in the reciprocal axes of the conventional cell.", "The remaining notes are on the crystal's structure and ground state.", "In a wide-gap oxide of Ti, V, Nb, Ta, Mo or W, the gap in r²SCAN is typically 0 to 15% below the measured edge of absorption, by our tests.", "r²SCAN can choose the wrong magnetic order, or give one to a crystal that really has none."], "caution": "The crystal's structure or ground state is in some doubt; see the notes after the results.", "structure": {"cell": {"a": 5.221, "c": 11.332}, "sites": [["Na", "2a", 0, 0, 0], ["Gd", "2c", 0, 0.5, 0.25], ["Mo", "2b", 0, 0, 0.5], ["Mo", "2d", 0, 0.5, 0.75], ["O", "8g", 0.1452, 0.2411, 0.4119], ["O", "8g", 0.1579, 0.7431, 0.832]], "relaxed_in": "r²SCAN", "starting_structure": "a calculated one from the Open Quantum Materials Database"}, "values": {"electron_mass_mₑ": 2.3, "electron_masses_by_direction_mₑ": {"in the ab plane": 1.6, "along c": 40}, "electron_density_of_states_mass_mₑ": 2.5, "effective_density_of_conduction_states_at_300_K_per_cm3": 1e+20, "conduction_bottom_at": "near k = (0, 0, 0.56)", "distance_to_the_next_conduction_band_of_its_spin_eV": 0.29, "distance_to_the_conduction_bottom_of_the_other_spin_eV": 0.09, "hole_mass_mₑ": 3.3, "hole_masses_by_direction_mₑ": {"in the ab plane": 2.4, "along c": 14}, "hole_density_of_states_mass_mₑ": 4.6, "effective_density_of_valence_states_at_300_K_per_cm3": 2.5e+20, "valence_top_at": "Γ", "distance_to_the_next_valence_band_of_its_spin_eV": 0.0, "distance_to_the_valence_top_of_the_other_spin_eV": 0.03}, "ground_state": {"method": "r²SCAN", "program": "dft", "energy_above_hull_meV_per_atom": 0, "magnetic_order": "ferromagnetic", "kind_of_order_is_decided_in_this_method": false}, "notes_on_the_results": {"notes": ["Two bands of one spin meet at the valence top, to within 5 meV.", "The remaining notes are on the crystal's structure and ground state.", "The magnetic order is undecided, since the lowest states are too close to rank with confidence.", "The gap depends on the order: in r²SCAN and on the same k-points, another state, with opposed spins and no net moment, has a gap that is 0.06 eV wider."]}, "run_times": {"this_property": ["r²SCAN single point with band energies, 5 runs (12 atoms, 256 k-points, spin-polarised): from 15 s (bands at 67 k-points) to 39 s (bands at 277 k-points) on 16 vCPUs, summing to 2.3 min.", "BoltzTraP2, band interpolation and Boltzmann transport (12 atoms, 14 bands, 523 irreducible k-points): 10 s on 4 vCPUs (AMD EPYC).", "Together these used 37 vCPU-minutes."]}}